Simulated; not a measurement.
{"film": "amorphous Ga₂O₃", "defect": "an oxygen vacancy", "method": "Plane-wave PAW DFT in VASP 6.6.1, with the potentials In_d, Ga_d_GW, Zn, O and H, at 450 eV, in a periodic amorphous cell of about 72 metal atoms, made self-consistent at the one k-point (¼, ¼, ¼). Each run begins with a rough one in PBEsol, which in a charged cell gives a BRMIX warning, as it starts from neutral atoms. Every run is a single point at a structure that r²SCAN relaxed in our DFT code, in a cell that a learned potential had quenched. A defect's structure is a minimum from a search about one site. It needn't be the lowest there, nor its charge the stable one. The cell has one defect for about 100 O, and a uniform background cancels any charge. Its O are matched to the perfect film's by the least movement, which also names any vacant site, and a distance from the defect is from the nearest of that site and its H. r²SCAN and LAK are meta-GGAs, and HSE06 is a screened hybrid. A quadrupole coupling, as NMR sees it, is C_Q = eQV_zz/h, where V_zz is the largest principal value in size of the electric field gradient at the nucleus, with the atoms at rest and no spin. η is that tensor's asymmetry, from 0 to 1, and near 1 the sign of C_Q means little. Q is 2.85783 for ²H, −25.58 for ¹⁷O, 772 for ¹¹⁵In, 107 for ⁷¹Ga and 122 for ⁶⁷Zn, in mb (Pyykkö, Mol. Phys. 116, 1328, 2018), the last good to 8%. The cores are frozen, so their polarisation is left out. The atoms described are any H, any hydroxyl's O, the nearest metal to any H on metal and, where electrons are trapped, the nearby metal or pair of metals whose spheres gain most s electrons in r²SCAN. Beside an H, those must also match the metals that hold the electrons in our DFT code. If that leaves no O or no metal, the most changed one is added, which is that within 4 Å whose 1s level the defect moves most, up or down. In, Ga and Zn count as bonded to O within 2.65, 2.35 and 2.5 Å, and to H within 2.45, 2.2 and 2.25, and H to O within 1.3.", "film's_making": "The film is modelled by 8 cubic, periodic and stoichiometric cells of 180 atoms, with no surface and no hydrogen of their own. A learned potential cooled each from a melt, at 10 K/ps from 1,900 to 700 K, at no pressure. r²SCAN relaxed the cells to zero pressure, though a cube keeps a shear stress of about 1 GPa, and aged them: it put a vacancy (neutral, and +2) or a proton at each O, or a hydride beside each metal atom, relaxed, undid that and relaxed again, and kept any form that was over 0.04 eV lower with no O–O or metal–metal bond. A wider search can still find lower ones. A sputtered or ALD film isn't made so, and its structure may differ.", "known_errors": "Against PySCF's r²SCAN with all electrons in 11 small molecules, the gradients at In, Ga and Zn were on average 10 to 12% too small with the usual potentials, and 2 to 4% with semicore ones, which free the next s and p shells. With either they were about 4% too small at O, and 3% too large at H. In four cells of amorphous InGaZnO₄, semicore potentials raised In's by 10%, Ga's by 9% and Zn's by 4%. No value here is corrected for that. In five defects' cells with the usual potentials, a cutoff of 600 eV or four k-points moved an element's in r²SCAN by under 1% on average. No larger cell was tried, and no second code has repeated a film.", "lab_check": "Against seven measured couplings of Zn, Ga and O in crystalline oxides and hydroxides, r²SCAN's median miss was 20%, which misses our bar of 15%, LAK's 20% and HSE06's 18%. r²SCAN's were 20 to 26% too small at three Ga, 43% at the one Zn, and up to 17% too large at three O. With semicore potentials, which we tried afterwards, its median miss was 18%. We found none at In or H, or in a film.", "series": "Quadrupole couplings: oxygen vacancies in amorphous Ga₂O₃", "cell": {"name": "cell 4, site 104, from a later search", "atoms_with_no_defect": "Ga72 O108", "side_Å": 12.82, "film's_density_g/cm³": 5.26}, "charge": "+2", "metals_about_the_vacant_site_in_the_perfect_film": "Ga3", "atoms_within_4_Å_of_the_defect_or_described_below,_by_their_numbers_in_this_cell,_xyz_in_Å": "the vacant site: 0.00 0.00 0.00; O 175: 0.41 -1.66 -0.35; Ga 11: 0.24 -0.40 -1.69; O 101: -0.47 1.22 -1.43; Ga 68: -0.34 -1.56 1.43; Ga 36: -0.02 2.42 -0.04; O 157: 1.65 1.75 0.49; O 139: 1.14 -0.69 2.29; O 167: -2.01 -1.86 0.31; Ga 45: 2.38 0.30 1.40; O 112: -1.84 2.16 0.65; O 131: 2.83 -0.78 -0.05; O 114: -0.83 -1.60 -2.65; Ga 37: -1.34 -2.73 -1.20; O 81: 1.64 -0.41 -2.87; Ga 15: 2.29 -2.36 -0.89; O 103: -1.33 -1.12 3.05; O 161: -0.22 -3.32 1.99; Ga 50: -1.03 2.26 -2.99", "about_this_form": ["This form is a minimum in r²SCAN, but not in HSE06. Relaxing it in HSE06 in our DFT code led to another structure, with a move of 0.8 Å and a formation energy about 0.1 eV lower. All values here, HSE06's included, are at r²SCAN's structure.", "The perfect film here is a lower form of the cell, to which the search for this defect led.", "The film doesn't go back once this defect is undone, so its changes include a lasting rearrangement."], "nuclei": [{"nucleus": "¹⁷O of atom 114", "is": "the most changed O within 4 Å", "neighbours_(and_how_many_O_each_metal_has)": "Ga at 1.83 Å (4 O), Ga at 1.87 Å (4 O), Ga at 1.91 Å (5 O)", "from_the_defect_Å": 3.2, "in_the_perfect_film": "Ga at 1.82 Å (5 O), Ga at 1.91 Å (5 O), Ga at 2.20 Å (6 O)", "moved_from_there_Å": 0.58, "in_the_perfect_film_in_r²SCAN": {"C_Q_MHz": 5.64, "η": 0.43}, "C_Q_MHz": {"r²SCAN": 3.96, "LAK": 3.74, "HSE06": 4.1}, "η": {"r²SCAN": 0.9, "LAK": 0.93, "HSE06": 0.9}}, {"nucleus": "⁷¹Ga of atom 37", "is": "the most changed metal within 4 Å", "neighbours": "O at 1.86, 1.87, 1.90, 1.91 and 2.22 Å; nearest metal Ga at 2.86 Å", "from_the_defect_Å": 3.27, "in_the_perfect_film": "O at 1.91, 1.91, 1.91, 1.94 and 2.00 Å; nearest metal Ga at 3.14 Å", "moved_from_there_Å": 0.27, "in_the_perfect_film_in_r²SCAN": {"C_Q_MHz": 12.9, "η": 0.74}, "C_Q_MHz": {"r²SCAN": 15.3, "LAK": 15.4, "HSE06": 15.7}, "η": {"r²SCAN": 0.23, "LAK": 0.22, "HSE06": 0.21}}], "other_atoms_within_4_Å": {"columns": "the atom (and its neighbours), its distance from the defect in Å, C_Q in MHz in the perfect film in r²SCAN, the same here in r²SCAN, LAK and HSE06, and η here in r²SCAN", "rows": ["O 175 (Ga4, was Ga3) 1.74 3.81 3.28 3.18 3.32 0.69", "Ga 11 (4 O) 1.75 15.7 20.1 20.3 20.9 0.51", "O 101 (Ga3) 1.93 5.88 6.01 5.67 6.17 0.44", "Ga 68 (5 O) 2.14 18.3 12.7 12.6 13.1 0.45", "Ga 36 (5 O) 2.42 18.9 19.6 19.7 20.0 0.23", "O 157 (Ga3) 2.45 5.71 6.38 6.04 6.56 0.76", "O 139 (Ga3) 2.65 4.86 4.92 4.54 5.17 0.72", "O 167 (Ga3) 2.75 6.57 5.69 5.31 5.89 0.29", "Ga 45 (5 O) 2.77 14.4 18.8 18.8 19.2 0.27", "O 112 (Ga3) 2.91 5.65 5.35 5.06 5.49 0.30", "O 131 (Ga3) 2.94 6.07 4.58 4.26 4.78 0.94", "O 81 (Ga3) 3.33 6.14 4.79 4.50 4.97 0.30", "Ga 15 (5 O, was 4 O) 3.41 -11.0 -18.2 -18.4 -18.9 0.56", "O 103 (Ga3) 3.50 5.87 5.78 5.55 5.85 0.73", "O 161 (Ga3) 3.88 5.65 5.04 4.74 5.21 0.86", "Ga 50 (5 O) 3.88 -11.4 13.9 13.9 14.1 0.54"]}, "run_times": ["r²SCAN ground state, with core levels and field gradients, in VASP, 2 runs (179 to 180 atoms): 556 to 612 s each on 16 vCPUs (AMD EPYC).", "LAK ground state, with core levels and field gradients, in VASP (179 atoms): 444 s on 16 vCPUs (AMD EPYC).", "HSE06 ground state, with core levels and field gradients, in VASP (179 atoms): 3,655 s on 16 vCPUs (AMD EPYC)."]}